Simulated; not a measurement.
{"step": "HCOOH* → CHOH* + O*", "covered_by": "cymene*, 1 in the cell, or 0.6 a nm²", "abbreviations": {"cymene": "p-cymene, C10H14"}, "face": "Ru(0001)", "about": "Part of a network of reactions for the thermal atomic layer deposition of Ru on itself. The slab was cut from the crystal at rev-vdW-DF2's lattice (a = 2.711, c = 4.276 Å), and is 6.4 Å thick, with its lowest 50% of atoms held. In rev-vdW-DF2's tests of this slab with Cl, CO and an adatom, a finer k-mesh than the energies' moved an energy of adsorption by up to 0.01 eV (0.5%), a wider cell (where the site was the same) by 0.01 eV (0.6%), and more held layers by 0.07 eV (3.3%), where the percentages are of those energies' mean size.", "method": "Plane-wave PAW DFT in our DFT code. rev-vdW-DF2 made the structures and vibrations, from starts that learned potentials proposed, and r²SCAN+rVV10, optB88-vdW and RPBE are single points on those structures. optB88-vdW is close kin to rev-vdW-DF2, so their agreement shows little. RPBE has no dispersion, so it binds large fragments too weakly, to the slab and to each other. A star marks what is adsorbed. Energies are electronic, with no zero-point energy unless they say so. PET-MAD ran with D3 dispersion. The slab is Ru100, with its lowest 50 atoms held, in a cell of 1.59 nm² by 25 Å, with a dipole correction. Its k-mesh is 2×2 shifted for structures and 3×3 shifted for energies, which are extrapolated from a Gaussian smearing of 0.2 eV. Each energy had a search for lower electronic states. rev-vdW-DF2's also tested for a magnet, and the other methods have spin only where it found one. In a bond or a structure the slab's atoms are marked (s) and the layer's (l), and z is from the slab's highest atom under the layer alone. Atoms count as bonded within 1.22 times the sum of their covalent radii plus 0.1 Å, and hollows of different stacking aren't told apart. Wavenumbers are with the slab held still, so by the reduced mass the stretch of a bond to one of its atoms is too low, by up to about half where that atom is much the lighter. The layer is held still too, so the stretch of a heavy atom's bond to one of its light atoms can be several times too low. The layer's copies are spectators, and whatever the equation names is added to them. Every structure has that same count, which stay whole on the slab but are arranged anew, and its energy is taken against the layer alone, as its own search arranged it, which needn't be the lowest way. What is added can squeeze the spectators into the rest of a small cell, which can cost more than on a wide face at this coverage. Only a metal atom that is added, bare or in a complex, may bond to spectators, and not if one of its ligands is their like. Any other bond to one counts as another species, and so as another step. Whether such a layer would form, or last at a process's temperature, isn't tested here. Each reactant and product is at its lowest found, in a cell of its own with the whole layer.", "the_layer_alone_in_rev-vdW-DF2": {"copies_by_their_bonds": {"C to 1 Ru (×5); H to 1 Ru": 1}}, "search": "The learned potential PET-MAD began 18 scans and 40 guesses with the bonds half made, tried tops in 112 further arrangements of the spectators, and refined the lowest. DFT tried 3 of its lowest paths, and a lower one may exist. Moves between sites, of the spectators too, are taken to be faster than the step.", "known_errors": ["Against 15 barriers of small molecules on Ru, Rh, Ir and NiAl, derived from measurements (three are those of functionals that match molecular beams, one of them RPBE), the mean absolute error was 0.41 eV (46% of the mean size) in rev-vdW-DF2, 0.50 (55%) in r²SCAN+rVV10, 0.35 (39%) in optB88-vdW and 0.16 (18%) in RPBE. On average rev-vdW-DF2 put the 7 from the gas 0.56 eV (77%) too low, the 5 splittings on the surface 0.29 eV (31%) too low and the 3 recombinations 0.28 eV (22%) too high. In rev-vdW-DF2, 29 differences between them of over 0.2 eV (0.87 on average) were 58% off, and 86% had the right sign. So rev-vdW-DF2 missed our pass mark (0.2 eV and 25%, with differences under 50% off and 85% right in sign). RPBE met it. Trends between faces are barely tested. No measured case had a halogen, a precursor or a large ligand, or was on Mo or a silicide.", "That check is of clean faces. Among spectators only two values were checked, water's binding among O on Ru and CO's barrier to burning among O on Rh (with 0.44 of a layer, against the measured 0.5), and the mean absolute error was 0.18 eV (20% of the mean size) in rev-vdW-DF2, 0.33 (37%) in r²SCAN+rVV10, 0.18 (21%) in optB88-vdW and 0.27 (30%) in RPBE. These are too few for a pass.", "A lower arrangement may exist. A fragment that is no step's reactant has seldom had such a start.", "Of 161 random states and tops on covered faces, a search twice as long from another seed found one lower by over 0.1 eV for 29 (18%), by 1.12 eV at most, and only a higher one for 25. It found one for 1 of the 2 that had none.", "In 14 random cases with no spin in the narrower cells, VASP's r²SCAN+rVV10 gave the saddles' heights over their two ends within 0.008 eV of this program's on average (1.0% of their mean size), and 0.04 eV at worst."], "outcome": "The top is a saddle that was converged on DFT's forces, with a negative curvature along its mode. DFT relaxations from its two sides gave the structures before and after it. Those could stop at 0.05 eV/Å, so either may be a shelf and no true minimum.", "top_above_the_reactants_eV": {"covered": {"rev-vdW-DF2": 0.5, "r²SCAN+rVV10": 0.47, "optB88-vdW": 0.55, "RPBE": 0.78, "range": "0.31 eV, 54% of their mean size (0.08 eV without RPBE)"}, "clean": {"rev-vdW-DF2": 0.59, "r²SCAN+rVV10": 0.55, "optB88-vdW": 0.63, "RPBE": 0.9}}, "top_above_the_free_molecule_eV": {"covered": {"rev-vdW-DF2": -0.29, "r²SCAN+rVV10": -0.5, "optB88-vdW": -0.28, "RPBE": 0.72, "range": "1.22 eV, 273% of their mean size (0.22 eV without RPBE)", "signs": "differ, but only by RPBE's"}, "clean": {"rev-vdW-DF2": -0.25, "r²SCAN+rVV10": -0.47, "optB88-vdW": -0.23, "RPBE": 0.72}}, "top_above_the_products_eV": {"covered": {"rev-vdW-DF2": 1.09, "r²SCAN+rVV10": 1.19, "optB88-vdW": 1.09, "RPBE": 0.95, "range": "0.24 eV, 22% of their mean size (0.10 eV without RPBE)"}, "clean": {"rev-vdW-DF2": 1.2, "r²SCAN+rVV10": 1.31, "optB88-vdW": 1.19, "RPBE": 1.06}}, "reaction_energy_eV": {"covered": {"rev-vdW-DF2": -0.59, "r²SCAN+rVV10": -0.72, "optB88-vdW": -0.54, "RPBE": -0.17, "range": "0.55 eV, 109% of their mean size (0.18 eV without RPBE)", "signs": "agree"}, "clean": {"rev-vdW-DF2": -0.61, "r²SCAN+rVV10": -0.76, "optB88-vdW": -0.56, "RPBE": -0.15}}, "rise_of_the_top_from_the_clean_face_eV": {"rev-vdW-DF2": -0.03, "r²SCAN+rVV10": -0.03, "optB88-vdW": -0.05, "RPBE": 0.0, "range": "0.05 eV, of values near zero (0.02 eV without RPBE)", "signs": "too near zero to tell"}, "rates": {"about": "By transition-state theory, at kT/h over the highest in free energy of the top and the two sides, with no tunnelling, diffusion or count of equivalent paths. Where two fragments meet, a constant is per site, and is to be multiplied by both coverages. The adsorbate's atoms vibrate harmonically on a rigid slab, with imaginary modes and those under 50 cm⁻¹ raised to that, which understates the entropy of what is loosely bound. They leave out the layer's own vibrations and the entropy of its arrangements.", "°C": [200, 300, 400], "forward": {"rev-vdW-DF2_zero_point_change_to_the_top_eV": -0.03, "rev-vdW-DF2_prefactor_over_the_top_at_300_°C_per_s": "9.8e+11", "log10_rate_constant_per_s": {"rev-vdW-DF2": [7.0, 7.9, 8.5], "r²SCAN+rVV10": [7.3, 8.2, 8.8], "optB88-vdW": [6.5, 7.5, 8.2], "RPBE": [4.0, 5.4, 6.4], "range": [3.3, 2.8, 2.4], "range_without_RPBE": [0.8, 0.7, 0.6]}}, "backward": {"rev-vdW-DF2_zero_point_change_to_the_top_eV": 0.02, "rev-vdW-DF2_prefactor_over_the_top_at_300_°C_per_s": "1.6e+13", "log10_rate_constant_per_s": {"rev-vdW-DF2": [1.3, 3.4, 4.9], "r²SCAN+rVV10": [0.3, 2.6, 4.2], "optB88-vdW": [1.4, 3.5, 4.9], "RPBE": [2.9, 4.7, 6.0], "range": [2.6, 2.1, 1.8], "range_without_RPBE": [1.1, 0.9, 0.7]}}, "from_the_gas": {"about": "Of an ideal gas that is trapped at every collision, and then either leaves or takes this step, on 15 sites a nm². It assumes a free way to where the path begins, which may be a ready hole in the layer, so the real chance may be orders of magnitude lower.", "collisions_per_site_and_s_at_10_Pa": [12000.0, 11000.0, 10000.0], "log10_chance_per_collision_if_the_way_in_is_free": {"rev-vdW-DF2": [-1.6, -2.1, -2.4], "r²SCAN+rVV10": [-0.1, -0.4, -0.8], "optB88-vdW": [-1.7, -2.1, -2.4], "RPBE": [-12.3, -10.9, -9.9], "range": [12.2, 10.5, 9.1], "range_without_RPBE": [1.6, 1.7, 1.6]}}}, "in_rev-vdW-DF2": {"apart": {"HCOOH*": "O to 1 Ru", "CHOH*": "C to 2 Ru; O to 1 Ru", "O*": "O to 3 Ru"}, "along_the_path": {"before": {"eV_against_the_top_on_the_structures_mesh": -0.3, "parting_O1–C2_Å": 1.41, "bonded": "O to 2 Ru; C to 1 Ru"}, "top": {"eV_against_the_top_on_the_structures_mesh": 0.0, "parting_O1–C2_Å": 1.77, "bonded": "O to 3 Ru; C to 1 Ru"}, "after": {"eV_against_the_top_on_the_structures_mesh": -1.13, "parting_O1–C2_Å": 2.89, "bonded": "O to 3 Ru; C to 3 Ru; H to 1 Ru"}}, "at_the_top": {"bonds_to_the_slab_Å": {"O1–Ru(s)": [2.05, 2.05, 2.15], "C2–Ru(s)": [2.03]}, "own_bonds_Å": {"O1–C2": 1.77, "C2–H3": 1.1, "C2–O4": 1.33, "O4–H5": 1.0}, "bader_charge_e": -0.69, "bader_charges_e": {"O1": -0.85, "C2": 0.65, "H3": 0.07, "O4": -1.1, "H5": 0.54}, "work_function_eV": {"the_layer_alone": 4.25, "with_it": 4.21}, "wavenumbers_cm-1": "291i 89 151 250 292 350 458 533 626 989 1169 1213 1347 3017 3205", "to_the_nearest_spectators_Å": ["O4–H(l) 3.50"], "structure_Å": "O1 0.00 0.00 1.29; C2 1.40 -0.76 2.05; H3 1.73 0.11 2.64; O4 1.06 -1.76 2.86; H5 0.93 -2.57 2.30; Ru(s) -1.33 -0.88 0.00; Ru(s) 1.52 -0.86 0.03; Ru(s) 0.10 1.60 0.00; H(l) 3.90 -3.63 3.70"}}, "notes": ["Some of the clean face's values are from a cell of another width."], "doubts": ["The barrier to getting through the layer from the gas has no estimate here, and may be what limits this step.", "Some of these results are doubtful; see the notes after them."], "notes_on_the_results": {"doubts": ["In rev-vdW-DF2 3 of 4 starts of CHOH* didn't stay as they were. The lowest of those became COH* + H*, 1.03 eV below the given state, which may be short-lived.", "In rev-vdW-DF2 1 of 4 starts of CHOH* on the clean face didn't stay as they were. The lowest of those became COH* + H*, 0.90 eV below the given state, which may be short-lived."]}, "run_times": ["a search for a fragment's layers with the learned potential PET-MAD (244 atoms): 3,726 s on 16 vCPUs (AMD EPYC).", "anneals by molecular dynamics, and relaxations with a learned potential, and not DFT (124 atoms): 136 s on one shared H100.", "relaxations with a learned potential, and not DFT (124 atoms): 2 s on one shared H100.", "rev-vdW-DF2 relaxation of a slab in our DFT code, 5 runs (124 atoms): 252 to 509 s each on 16 vCPUs (AMD EPYC).", "a run of our DFT code that needed more memory (124 atoms): 637 s on 16 vCPUs (AMD EPYC).", "rev-vdW-DF2 single point on a slab in our DFT code, with a search for lower electronic states (124 atoms): 344 s on 32 vCPUs (AMD EPYC).", "a search for a fragment's poses with the learned potential PET-MAD (105 atoms): 618 s on 16 vCPUs (AMD EPYC).", "a search for a step's saddles with the learned potential PET-MAD, 2 runs (105 to 129 atoms): 1,487 to 2,011 s each on 16 vCPUs (AMD EPYC).", "a search for a fragment's poses among spectators with the learned potential PET-MAD (129 atoms): 466 s on 16 vCPUs (Intel Xeon).", "rev-vdW-DF2 search for a saddle and its ends in our DFT code, with the learned potential PET-MAD choosing the steps (129 atoms): 4,199 s on 16 vCPUs (Intel Xeon).", "r²SCAN+rVV10 single point on a slab in our DFT code, with a search for lower electronic states, 2 runs (124 to 129 atoms): 345 to 402 s each on 16 vCPUs (AMD EPYC).", "optB88-vdW single point on a slab in our DFT code, with a search for lower electronic states, 2 runs (124 to 129 atoms): 95 to 195 s each on 16 vCPUs (AMD EPYC, Intel Xeon).", "RPBE single point on a slab in our DFT code, with a search for lower electronic states, 2 runs (124 to 129 atoms): 77 to 326 s each on 16 vCPUs (AMD EPYC, Intel Xeon).", "rev-vdW-DF2 single point on a slab in our DFT code, with a search for lower electronic states, 2 runs (124 to 129 atoms): 85 to 881 s each on 16 vCPUs (AMD EPYC).", "rev-vdW-DF2 force constants of an adsorbate by finite differences in our DFT code (129 atoms): 1,599 s on 16 vCPUs (Intel Xeon)."]}